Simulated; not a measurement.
{"formula": "Na2MnRh2S6", "space_group": "C2/m", "property": "band gap", "method": {"name": "HSE06, without phonons or spin–orbit coupling", "program": "dft", "known_error": "In our tests on 44 magnetic insulators of 3d metals, HSE06 missed the measured gap, mostly an edge of absorption, by 0.7 eV on average, and was usually too wide."}, "notes": ["Whether the gap is direct is judged in the zone of the magnetic cell, which is twice as large as the crystal's primitive cell and folds its bands.", "The remaining notes are on the crystal's structure and ground state.", "r²SCAN can choose the wrong magnetic order, or give one to a crystal that really has none."], "values": {"band_gap_eV": 1.39, "gap_type": "indirect", "least_direct_gap_eV": 1.53}, "structure": {"cell": {"a": 6.089, "b": 10.555, "c": 6.834, "beta": 107.46}, "sites": [["Na", "4g", 0, 0.1667, 0], ["Mn", "2c", 0, 0, 0.5], ["Rh", "4h", 0, 0.3325, 0.5], ["S", "4i", 0.2652, 0, 0.3088], ["S", "8j", 0.2297, 0.1657, 0.6904]], "relaxed_in": "r²SCAN", "starting_structure": "a calculated one from the Alexandria database"}, "ground_state": {"method": "r²SCAN", "program": "dft", "energy_above_hull_meV_per_atom": 5, "band_gap_eV": 0.91, "magnetic_order": "antiferromagnetic"}, "run_times": {"this_property": ["HSE06 single point with band energies (22 atoms, 24 k-points, bands at 4 k-points, spin-polarised): 48 s on 16 vCPUs (AMD EPYC).", "PBEsol+U single point (22 atoms, 9 k-points, spin-polarised): 16 s on 4 vCPUs (Intel Xeon).", "HSE06 single point (22 atoms, 24 k-points, spin-polarised): 33 s on 16 vCPUs (AMD EPYC).", "Together these used 23 vCPU-minutes."]}}